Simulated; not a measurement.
{"formula": "Zr2Zn3", "space_group": "Cmcm", "property": "orbital make-up of the electronic states", "method": {"name": "r²SCAN, with Löwdin's projections of the states", "program": "our DFT code", "known_error": "In our tests on 61 crystals, our DFT code and VASP agreed within 0.05 eV on a centre and 1 point on a share nine times in ten, but another choice of orbitals often changes a share by 10 to 60% of itself, and typically moves a centre by 0.1 eV, or by 0.3 for an early metal's d and 0.7 for a metal's p."}, "notes": ["Our DFT code projects the states on free atoms' orbitals, made orthogonal by Löwdin's method, and our own script averages over energy, so counts and shares are approximate.", "A shell's centre is the mean energy of the middle 80% of its filled states, over all its element's atoms, and its marks are the means around their 10% and 90% points. Its count includes its share of the bonds, so a formally empty shell has one too.", "In our tests against measurement (in arXiv:1505.05245 and arXiv:2007.11150), r²SCAN put the d states of Zn and Cd 1.6 to 3.2 eV too high.", "Energies are from the Fermi level, and states are counted down to −17 eV. A shell may have gaps between its marks, so its centre is a mean and needn't be a level. Weight in a distant band can pull a mark far out, and the centre too.", "Densities of states are of both spins, and are converged to about 5%, except beside narrow peaks and in dips. Those at the Fermi level are averaged over about 0.1 eV, so beside a steep edge they take in its tail.", "The rest of the states lies in shells that aren't named, such as most elements' outer s, or in no orbital, as between the atoms. Most metals' empty p shells aren't projected on, so their neighbours' counts and shares take in part of that weight."], "caution": "The crystal's structure or ground state is in some doubt; see the notes after the results.", "values": {"filled_shells": {"Zr 4d": {"electrons_per_atom": 3.5, "centre_eV": -1.57, "lower_mark_eV": -5.0, "upper_mark_eV": -0.2}, "Zn 3d": {"electrons_per_atom": 9.9, "centre_eV": -7.17, "lower_mark_eV": -7.6, "upper_mark_eV": -6.7}}, "states_at_the_fermi_level_per_eV_per_atom": 0.69, "mean_states_per_eV_per_atom_in_ranges_from_the_fermi_level": {"−1.5 to 0 eV": 0.8, "−0.3 to 0 eV": 0.82, "0 to 0.3 eV": 0.65, "0 to 1.5 eV": 0.48}, "shares_at_the_fermi_level_percent": {"Zr 4d": 76, "Zn 3d": 2, "the rest": 22}, "states_at_the_fermi_level_per_eV_per_atom_of_its_element": {"Zr 4d": 1.31, "Zn 3d": 0.022}}, "structure": {"cell": {"a": 3.258, "b": 25.723, "c": 4.236}, "sites": [["Zr", "4c", 0, 0.073, 0.25], ["Zr", "4c", 0, 0.7861, 0.25], ["Zn", "4c", 0, 0.3808, 0.25], ["Zn", "4c", 0, 0.4764, 0.25], ["Zn", "4c", 0, 0.6718, 0.25]], "relaxed_in": "r²SCAN", "starting_structure": "a calculated one from the Alexandria database"}, "ground_state": {"method": "r²SCAN", "program": "our DFT code", "energy_above_hull_meV_per_atom": 44, "magnetic_order": "antiferromagnetic", "kind_of_order_is_decided_in_this_method": false}, "notes_on_the_results": {"notes": ["Within 1.5 eV of the Fermi level the density of states, per eV and atom and averaged over about 0.1 eV, is highest (1.00) at −0.40 eV. It stays above half of that from −1.73 to +0.68 eV, which reaches beyond those 1.5 eV. Within 1.5 eV of the Fermi level it is lowest (0.31) at +1.05 eV.", "The remaining notes are on the crystal's structure and ground state.", "Another structure of this formula, one from Alexandria in space group P4/mbm, lies 15 meV per atom below the crystal.", "The magnetic order is undecided, since the lowest states are too close to rank with confidence. DFT often gives a metal weak moments that the real one lacks, so this one's may not be real."]}, "run_times": {"this_property": ["Our DFT code, r²SCAN single point with density of states (20 atoms, 297 k-points, 960-point k-mesh for the density of states, spin-polarised): 1.9 min on 16 vCPUs (Intel Xeon)."]}}